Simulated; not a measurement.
{"formula": "RbKOs2O8", "space_group": "I-4m2", "property": "orbital make-up of the electronic states", "method": {"name": "r²SCAN, with Löwdin's projections of the states", "program": "our DFT code", "known_error": "In our tests on 61 crystals, our DFT code and VASP agreed within 0.05 eV on a centre and 1 point on a share nine times in ten, but another choice of orbitals often changes a share by 10 to 60% of itself, and typically moves a centre by 0.1 eV, or by 0.3 for an early metal's d and 0.7 for a metal's p."}, "notes": ["Our DFT code projects the states on free atoms' orbitals, made orthogonal by Löwdin's method, and our own script averages over energy, so counts and shares are approximate.", "A shell's centre is the mean energy of the middle 80% of its filled states, over all its element's atoms, and its marks are the means around their 10% and 90% points. Its count includes its share of the bonds, so a formally empty shell has one too.", "What a shell has below the lowest energy that is counted, as in the 2s bands of N, O and F, is left out, so its count can be short.", "Energies are from the valence-band top, and states are counted down to −12 eV, or −17 for Rb 4p and K 3p. A shell may have gaps between its marks, so its centre is a mean and needn't be a level. Weight in a distant band can pull a mark far out, and the centre too.", "The shares of the highest filled and the lowest empty state are means over any states that are degenerate with them. Those within 0.3 eV can differ, since a flatter band nearby can outweigh that state.", "The rest of the states lies in shells that aren't named, such as most elements' outer s, or in no orbital, as between the atoms. Most metals' empty p shells aren't projected on, so their neighbours' counts and shares take in part of that weight.", "These states are calculated without spin–orbit coupling, which would split Os 5d and Rb 4p.", "The remaining notes are on the crystal's structure and ground state.", "The magnetic orders were compared without spin–orbit coupling, which is strong on Os, and can change which is lowest.", "r²SCAN can choose the wrong magnetic order, or give one to a crystal that really has none."], "caution": "The crystal's structure or ground state is in some doubt; see the notes after the results.", "values": {"filled_shells": {"Rb 4p": {"electrons_per_atom": 6.0, "centre_eV": -10.77, "lower_mark_eV": -10.8, "upper_mark_eV": -10.2}, "K 3p": {"electrons_per_atom": 6.0, "centre_eV": -13.6, "lower_mark_eV": -13.6, "upper_mark_eV": -13.6}, "Os 5d": {"electrons_per_atom": 4.8, "centre_eV": -7.54, "lower_mark_eV": -7.9, "upper_mark_eV": -4.2}, "O 2p": {"electrons_per_atom": 4.7, "centre_eV": -5.03, "lower_mark_eV": -7.7, "upper_mark_eV": -3.4}}, "shares_within_0.3_eV_of_the_valence_band_top_percent": {"O 2p": 56, "Os 5d": 40, "the rest": 4}, "shares_within_0.3_eV_of_the_conduction_band_bottom_percent": {"O 2p": 55, "Os 5d": 42, "the rest": 4}, "shares_of_the_highest_filled_state_percent": {"O 2p": 58, "Os 5d": 41, "the rest": 2}, "shares_of_the_lowest_empty_state_percent": {"O 2p": 53, "Os 5d": 42, "the rest": 5}, "other_spins_edge_below_the_valence_band_top_eV": 3.29, "other_spins_edge_above_the_conduction_band_bottom_eV": 0.25, "top_and_bottom_have_opposite_spins": false}, "structure": {"cell": {"a": 8.16, "c": 7.317}, "sites": [["Rb", "2a", 0, 0, 0], ["K", "2c", 0, 0.5, 0.25], ["Os", "2b", 0, 0, 0.5], ["Os", "2d", 0, 0.5, 0.75], ["O", "8i", 0.18, 0, 0.628], ["O", "8i", 0.3317, 0, 0.1041]], "relaxed_in": "r²SCAN", "starting_structure": "a calculated one from the Alexandria database"}, "ground_state": {"method": "r²SCAN", "program": "our DFT code", "energy_above_hull_meV_per_atom": 43, "magnetic_order": "ferromagnetic"}, "notes_on_the_results": {"notes": ["The highest energy at which Rb 4p holds most of the states is −10.71 eV, and the next band begins 2.65 eV above that. The highest energy at which K 3p holds most of the states is −13.56 eV, and the next band begins 2.70 eV above that.", "The remaining notes are on the crystal's structure and ground state.", "Without a U, the gap in r²SCAN of a compound with moments on an open d shell can be several times too narrow."]}, "run_times": {"this_property": ["Our DFT code, r²SCAN single point with density of states (12 atoms, 6×6×6 k-mesh, 10×10×10 k-mesh for the density of states, spin-polarised): 51 s on 16 vCPUs (Intel Xeon)."]}}